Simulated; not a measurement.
{"formula": "MnFeS2", "space_group": "P-4m2", "property": "infrared spectrum", "method": {"name": "r²SCAN+U+rVV10 (U = 2.5 eV on Fe and 1.7 eV on Mn), from the harmonic vibrations at Γ and the Born charges, with those charges from Berry phases, and with the electronic permittivity in HSE06", "program": "dft", "known_error": "In our tests of r²SCAN on 200 measured infrared and Raman lines of 41 crystals, half of the frequencies were within 1.6% and nine in ten within 7%, soft ones worst, but no intensity was compared with a measurement; none of those tests was on a magnet or was in r²SCAN+U+rVV10."}, "notes": ["By symmetry, the optical modes are A1, seen in Raman spectra alone; and 2B2 + 3E, seen in both Raman and infrared spectra.", "Only a few kinds of bond are examined in naming a mode's motion, so it may also stretch others.", "The lines are at their harmonic, transverse frequencies. Stability away from Γ wasn't calculated. Intensities are areas, averaged over directions and for a mole of the formula as it's written. A relative one has the largest as 100, and is null where symmetry forbids the line. Brackets give the direction of the field that is absorbed. Only the main shares of the kinetic energy are given.", "The remaining notes are on the crystal's structure and ground state.", "r²SCAN's large moments can open a gap in a chalcogenide or pnictide of Fe, Co or Ni that is really a metal, as FeSe is, though a real gap may also be over twice as wide.", "r²SCAN+rVV10 can choose the wrong magnetic order, or give one to a crystal that really has none."], "caution": "Some of these results are doubtful; see the notes after them.", "values": {"infrared_active_lines": 5, "strongest_line_cm-1": 264, "its_intensity_km_per_mol": 873, "total_intensity_km_per_mol": 1219, "highest_polar_longitudinal_frequency_cm-1": 352, "lines": [{"frequency_cm-1": 107, "symmetry": "B2 (∥ c)", "relative_intensity": 0, "raman_active": true, "kinetic_energy": "Fe 53%, Mn 47%"}, {"frequency_cm-1": 154, "symmetry": "E (⊥ c)", "relative_intensity": 0, "raman_active": true, "kinetic_energy": "Mn 40%, Fe 36%, S 24%"}, {"frequency_cm-1": 257, "symmetry": "B2 (∥ c)", "relative_intensity": 23, "raman_active": true, "kinetic_energy": "S 63%, Mn 21%, Fe 15%"}, {"frequency_cm-1": 261, "symmetry": "A1", "relative_intensity": null, "raman_active": true, "kinetic_energy": "S 100%"}, {"frequency_cm-1": 264, "symmetry": "E (⊥ c)", "relative_intensity": 100, "raman_active": true, "kinetic_energy": "S 64%, Fe 31%", "motion": "stretches Fe–S"}, {"frequency_cm-1": 312, "symmetry": "E (⊥ c)", "relative_intensity": 16, "raman_active": true, "kinetic_energy": "S 75%, Mn 24%", "motion": "stretches Mn–S"}]}, "structure": {"cell": {"a": 3.99, "c": 4.768}, "sites": [["Mn", "1a", 0, 0, 0], ["Fe", "1b", 0.5, 0.5, 0], ["S", "2g", 0, 0.5, 0.2588]], "relaxed_in": "r²SCAN+rVV10", "starting_structure": "a calculated one from the Alexandria database"}, "ground_state": {"method": "r²SCAN+rVV10", "program": "dft", "energy_above_hull_meV_per_atom": 111, "magnetic_order": "ferrimagnetic"}, "notes_on_the_results": {"notes": ["In r²SCAN+rVV10 the gap is under 0.3 eV, so the crystal was relaxed again in r²SCAN+U+rVV10, with a U of 2.5 eV on Fe and 1.7 eV on Mn. These results are for that crystal, and the structure that is given is the one from which it began. The new cell is 2.5% larger, and its gap on the k-mesh is 1.40 eV. In our tests HSE06's electronic permittivity was 5% below the measured one in MnO, and 7 to 25% below PBEsol+U's in four oxides.", "The Born charges, as means over directions and each element's atoms, are 1.89 for Mn, 2.13 for Fe and −2.01 for S. A line's dipole needn't follow from the mean Born charges, since their principal values run from 1.29 to 2.19 for Mn, from 1.59 to 2.40 for Fe and from −2.43 to −1.44 for S.", "In r²SCAN+U+rVV10 the crystal relaxed again to a c axis 11% shorter than the given structure's. So the given structure's own values may differ.", "In this method a strain lowers the structure's energy, so it is mechanically unstable, and these values are for it undistorted.", "The remaining notes are on the crystal's structure and ground state.", "The crystal's relaxation moved far from the starting structure.", "Another structure of this formula, one from Alexandria in space group P4/mmm, lies 26 meV per atom below the crystal."]}, "run_times": {"this_property": ["r²SCAN+U+rVV10 single point, 4 runs (4 atoms, spin-polarised): from 4 s to 6 s (both of those: 108 k-points) on 4 vCPUs (AMD EPYC), summing to 18 s.", "r²SCAN+U+rVV10 search for the lowest filling of the orbitals, 2 runs (4 atoms, spin-polarised, light settings): 4 s (36 k-points) and 23 s (32 k-points) on 4 vCPUs (AMD EPYC).", "r²SCAN+U+rVV10 relaxation, 3 runs (4 atoms, spin-polarised): from 7 s (108 k-points, 2 steps) to 16 s (432 k-points, 5 steps) on 4 vCPUs (AMD EPYC), summing to 32 s.", "r²SCAN+U+rVV10 single point with band energies, 3 runs (4 atoms, 432 k-points, spin-polarised): from 10 s (bands at 9 k-points) to 12 s (bands at 88 k-points) on 4 vCPUs (AMD EPYC), summing to 33 s.", "r²SCAN+U+rVV10 finite-difference Γ-point phonons with their ground state (4 atoms, 200 k-points, spin-polarised): 45 s on 16 vCPUs (AMD EPYC).", "r²SCAN+U+rVV10 single point with Berry-phase polarisation, 8 runs (4 atoms, 7×7×7 k-mesh, spin-polarised): 8 to 30 s each on 4 vCPUs (AMD EPYC), summing to 2.0 min.", "HSE06 single point (4 atoms, 48 k-points, spin-polarised): 27 s on 16 vCPUs (Intel Xeon).", "HSE06 DFPT permittivity and Born charges with their ground state (4 atoms, 48 k-points, further k-points of its own for the field's response, spin-polarised): 72 s on 16 vCPUs (Intel Xeon).", "Together these used 54 vCPU-minutes."]}}